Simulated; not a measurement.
{"formula": "Fe3Pt5", "space_group": "Cmmm", "property": "altermagnetism and spin splitting", "method": {"name": "r²SCAN", "program": "dft", "known_error": "Its classing of a given order agreed with a second analysis for all 137 antiferromagnets in our tests, so it is as sure as the calculated order and structure."}, "notes": ["The values leave out spin–orbit coupling.", "The remaining notes are on the crystal's structure and ground state.", "r²SCAN puts the magnetic metals Cr, Fe and Co too low in energy beside many of their compounds, so one that has been made can seem unstable, most of all where that element is among its competing phases.", "r²SCAN can give a metal moments that are too large, or that the real one lacks, and can choose the wrong order."], "values": {"is_altermagnet": false, "largest_spin_moment_within_a_sphere_μB": 3.48}, "structure": {"cell": {"a": 7.648, "b": 7.756, "c": 3.862}, "sites": [["Fe", "2a", 0, 0, 0], ["Fe", "4j", 0, 0.2541, 0.5], ["Pt", "2b", 0.5, 0, 0], ["Pt", "4e", 0.25, 0.25, 0], ["Pt", "4h", 0.235, 0, 0.5]], "relaxed_in": "r²SCAN", "starting_structure": "a calculated one from the Alexandria database"}, "ground_state": {"method": "r²SCAN", "program": "dft", "energy_above_hull_meV_per_atom": 1, "magnetic_order": "antiferromagnetic"}, "notes_on_the_results": {"notes": ["In the calculated order, spins are parallel out to 2.76 Å, and opposed in 2/3 of the Fe2–Fe2 pairs at 3.82 Å and in none of the Fe1–Fe1 pairs at 3.86 Å. An element's sites are numbered as they come in the structure. The real crystal's pattern can be another.", "It isn't an altermagnet, since a translation takes one spin's atoms to the other's, which makes the two spins' bands the same at every k-point. None of the orders that were searched is one."]}}